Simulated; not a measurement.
{"formula": "Hf2MnZn", "space_group": "P4/mmm", "property": "plasma frequency and Fermi velocity", "method": {"name": "r²SCAN", "program": "The DFT code and BoltzTraP2 26.3.1", "known_error": "In our tests on 28 metals, its plasma frequencies missed the measured ones by 13% in the median and were mostly too high, most of all in the magnets Fe and FeSn, at 1.7 and 2.6 times the measured."}, "notes": ["BoltzTraP2 interpolated the bands from 272 irreducible k-points. The sums over the Fermi surface are at 300 K, without spin–orbit coupling. The plasma frequency is Drude's, unscreened. All electrons are taken to have one mean free path λ, which isn't calculated. Correlations that make electrons heavier are left out.", "These are the figures of the magnetic order that is given, and can change much with that order.", "The remaining notes are on the crystal's structure and ground state.", "r²SCAN can give a metal moments that are too large, or that the real one lacks, and can choose the wrong order."], "caution": "The crystal's structure or ground state is in some doubt; see the notes after the results.", "structure": {"cell": {"a": 4.721, "c": 3.199}, "sites": [["Hf", "2e", 0, 0.5, 0.5], ["Mn", "1a", 0, 0, 0], ["Zn", "1c", 0.5, 0.5, 0]], "relaxed_in": "r²SCAN", "starting_structure": "a calculated one from the Alexandria database"}, "values": {"plasma_frequency_eV": 3.75, "rms_fermi_velocity_1e5_m_per_s": 3.61, "resistivity_times_mean_free_path_1e-16_ohm_m2": 13.7, "lowest_plasma_frequency_eV": 3.31, "highest_plasma_frequency_eV": 4.5, "resistivity_times_mean_free_path_along_best_axis_1e-16_ohm_m2": 10.4, "resistivity_times_mean_free_path_along_worst_axis_1e-16_ohm_m2": 16.3, "spin_polarisation_of_current_percent": -5}, "ground_state": {"method": "r²SCAN", "program": "dft", "energy_above_hull_meV_per_atom": 96, "magnetic_order": "ferromagnetic"}, "notes_on_the_results": {"notes": ["The plasma frequency is 3.31 eV in the ab plane and 4.50 along c, with a root mean square of 3.75.", "The resistivity times λ is 16.3 × 10⁻¹⁶ Ω m² in the ab plane and 10.4 along c, with a harmonic mean of 13.7.", "The mean plasma frequency is 2.59 eV for the majority spin and 2.72 eV for the minority spin, which add in squares. In these sums the two spins have 0.22 and 0.51 states per eV and atom, with root-mean-square velocities of 4.51 and 3.14 × 10⁵ m/s. With one relaxation time, the current's spin polarisation is 5%, in favour of the minority spin.", "The remaining notes are on the crystal's structure and ground state.", "Another structure of this formula, one from OQMD in space group P4/mmm too but with its atoms arranged differently, lies 46 meV per atom below the crystal."]}, "run_times": {"this_property": ["r²SCAN single point with band energies, 3 runs (4 atoms, 2,800 k-points, spin-polarised): from 14 s (bands at 272 k-points) to 25 s (bands at 110 k-points) on 16 vCPUs (Intel Xeon), summing to 60 s.", "BoltzTraP2, band interpolation and Boltzmann transport, 2 runs (4 atoms, 8 bands): 6 s (110 irreducible k-points) and 7 s (272 irreducible k-points) on 4 vCPUs (Intel Xeon).", "Together these used 17 vCPU-minutes."]}}